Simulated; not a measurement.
{"formula": "TlAlSnTe3", "space_group": "Cmcm", "property": "Mössbauer parameters", "of": {"nucleus": "119Sn"}, "method": {"name": "r²SCAN+rVV10", "program": "dft", "known_error": "In our tests its isomer shifts missed 27 measured ones by 0.12 mm/s on average, and its splittings were typically a quarter off, and too large for tin(II)."}, "notes": ["The parameters are for atoms at rest. Velocities are for the γ ray of 23.87 keV. The splitting has the sign of eQVzz, for the excited level's tabulated quadrupole moment Q of −132 mb (Stone, IAEA, INDC(NDS)-0833, 2021).", "The isomer shift is against CaSnO₃ or SnO₂, from the density at the nucleus by a straight line that is fitted to the measured shifts of 27 sites. How well it ranks similar crystals hasn't been tested.", "Spin–orbit coupling is left out, which can move the gradients at and beside Tl, Sn and Te. In our tests it moved some heavy elements' by next to nothing, and Bi's in Bi₂Se₃ by over half.", "The remaining notes are on the crystal's structure and ground state.", "The ground state's two gaps alone don't show whether spin–orbit coupling has inverted the bands."], "caution": "The crystal's structure or ground state is in some doubt; see the notes after the results.", "values": {"sites": {"Sn": {"isomer_shift_mm_per_s": 3.63, "quadrupole_splitting_mm_per_s": -0.3, "Vzz_1e21_V_per_m2": 3.62, "asymmetry": 0.23, "Vzz_axis": "towards a neighbouring Te"}}}, "structure": {"cell": {"a": 4.383, "b": 15.079, "c": 11.916}, "sites": [["Tl", "4c", 0, 0.2487, 0.25], ["Al", "4c", 0, 0.545, 0.25], ["Sn", "4a", 0, 0, 0], ["Te", "4c", 0, 0.9358, 0.25], ["Te", "8f", 0, 0.3593, 0.569]], "relaxed_in": "r²SCAN+rVV10", "starting_structure": "a calculated one from the Open Quantum Materials Database"}, "ground_state": {"method": "r²SCAN+rVV10", "program": "dft", "energy_above_hull_meV_per_atom": 51, "magnetic_order": "none"}, "notes_on_the_results": {"notes": ["By Löwdin's projections, Sn's valence shell holds 1.90 s and 1.89 p electrons, of which the p orbital along the axis of Vzz holds 0.59 electrons, and the two across it 0.65 each on average. These counts move charge from anions to cations, so they compare only between sites with like neighbours, and to about 0.03 electron. In our tests an imbalance of under 0.2 electron followed the gradient poorly. In a few test crystals an s electron was worth about +3.6 mm/s of shift, and a p electron −0.4.", "The remaining notes are on the crystal's structure and ground state.", "In r²SCAN+rVV10, a gap as narrow as this crystal's is often half the real one, or less."]}, "run_times": {"this_property": ["r²SCAN+rVV10 single point with electric field gradients (12 atoms, 120 k-points): 59 s on 4 vCPUs (Intel Xeon).", "r²SCAN+rVV10 single point (12 atoms, 120 k-points): 84 s on 4 vCPUs (Intel Xeon).", "Together these used 9.5 vCPU-minutes."]}}